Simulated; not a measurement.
{"formula": "K9Fe2S7", "space_group": "P2_13", "property": "a calculation that gave no result", "of": {"calculation": "a slab", "settings": {"faces": 3, "most_electrons": 3000, "hybrid_electrons": 1650, "states": true, "thickness": 12, "hybrid": true}, "face": "(1 1 1)", "cut": "1 of 2"}, "method": {"name": "a slab, for the crystal as relaxed in r²SCAN+rVV10", "program": "dft"}, "notes": ["The remaining notes are on the crystal's structure and ground state.", "Without a U, the gap in r²SCAN+rVV10 of a compound with moments on an open d shell can be several times too narrow.", "r²SCAN+rVV10 can choose the wrong magnetic order, or give one to a crystal that really has none."], "structure": {"cell": {"a": 12.547}, "sites": [["K", "4a", 0.0099, 0.0099, 0.0099], ["K", "4a", 0.1917, 0.1917, 0.1917], ["K", "4a", 0.8331, 0.8331, 0.8331], ["K", "12b", 0.0437, 0.7925, 0.5724], ["K", "12b", 0.0508, 0.7491, 0.0825], ["Fe", "4a", 0.3502, 0.3502, 0.3502], ["Fe", "4a", 0.6785, 0.6785, 0.6785], ["S", "4a", 0.4581, 0.4581, 0.4581], ["S", "12b", 0.0599, 0.6893, 0.3253], ["S", "12b", 0.0827, 0.819, 0.8366]], "relaxed_in": "r²SCAN+rVV10", "starting_structure": "a calculated one from the Materials Project"}, "ground_state": {"method": "r²SCAN+rVV10", "program": "dft", "energy_above_hull_meV_per_atom": 0, "magnetic_order": "antiferromagnetic"}, "notes_on_the_results": {"notes": ["The slab of (1 1 1) gave no values. A run needed more time or memory than it was given."]}, "run_times": {"this_calculation": ["The learned potential PET-OMat, first guess at the structure, which DFT may not use (72 atoms): 9 s on 4 vCPUs (AMD EPYC).", "The learned potential PET-OMat, screening and relaxations of candidate slabs, 6 runs: from 8 s (at most 96 atoms) to 10 min (at most 200 atoms, 5 faces) on 16 vCPUs, summing to 20 min.", "r²SCAN+rVV10 relaxation in a fixed cell, 4 runs (spin-polarised, cell with vacuum): from 3.3 min (72 atoms, 4 k-points, 6 steps) to 8.6 min (144 atoms, 2 k-points, 6 steps) on 16 vCPUs, summing to 23 min.", "r²SCAN+rVV10 relaxation in a fixed cell (216 atoms, 4 k-points, spin-polarised, cell with vacuum, 7 steps): 16 min on 32 vCPUs (Intel Xeon).", "r²SCAN+rVV10 single point, 8 runs (spin-polarised): from 41 s (72 atoms, 2×2×2 k-mesh) to 6.3 min (144 atoms, 6 k-points, cell with vacuum) on 16 vCPUs, summing to 23 min.", "r²SCAN+rVV10 single point, 3 runs (216 atoms, spin-polarised, cell with vacuum): from 8.2 min to 29 min (both of those: 4 k-points) on 32 vCPUs, summing to 46 min.", "r²SCAN+rVV10 single point with band energies, 2 runs (4 k-points, spin-polarised): 28 s (72 atoms, bands at 1 k-point) and 15 min (144 atoms, bands at 14 k-points, cell with vacuum) on 16 vCPUs.", "r²SCAN+rVV10 single point with band energies (216 atoms, 6 k-points, bands at 12 k-points, spin-polarised, cell with vacuum): 25 min on 32 vCPUs (Intel Xeon).", "HSE06 single point with band energies (72 atoms, 4 k-points, bands at 1 k-point, spin-polarised): 2.4 min on 32 vCPUs (Intel Xeon).", "HSE06 single point (72 atoms, 1 k-point, spin-polarised, cell with vacuum): 2.9 min on 16 vCPUs (Intel Xeon).", "r²SCAN+rVV10 single point, out of memory, 2 runs (216 atoms, 16 k-points, spin-polarised, cell with vacuum): 19 to 22 s each on 16 vCPUs.", "Together these used 70 vCPU-hours."]}}